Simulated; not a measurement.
{"formula": "Sr2GaAsTe5", "space_group": "Cmc2_1", "property": "orbital make-up of the electronic states", "method": {"name": "r²SCAN+rVV10, with Löwdin's projections of the states", "program": "our DFT code", "known_error": "In our tests on 61 crystals, our DFT code and VASP agreed within 0.05 eV on a centre and 1 point on a share nine times in ten, but another choice of orbitals often changes a share by 10 to 60% of itself, and typically moves a centre by 0.1 eV, or by 0.3 for an early metal's d and 0.7 for a metal's p."}, "notes": ["Our DFT code projects the states on free atoms' orbitals, made orthogonal by Löwdin's method, and our own script averages over energy, so counts and shares are approximate.", "A shell's centre is the mean energy of the middle 80% of its filled states, over all its element's atoms, and its marks are the means around their 10% and 90% points. Its count includes its share of the bonds, so a formally empty shell has one too.", "Energies are from the valence-band top, and states are counted down to −17 eV. A shell may have gaps between its marks, so its centre is a mean and needn't be a level. Weight in a distant band can pull a mark far out, and the centre too.", "The shares of the highest filled and the lowest empty state are means over any states that are degenerate with them. Those within 0.3 eV can differ, since a flatter band nearby can outweigh that state.", "The rest of the states lies in shells that aren't named, such as most elements' outer s, or in no orbital, as between the atoms. Most metals' empty p shells aren't projected on, so their neighbours' counts and shares take in part of that weight.", "The empty d shell of Sr is projected on for the shares, and not for the counts.", "The d shell of Sr is wide enough to take in part of the neighbours' states, so its weight in the filled states can be too high.", "These states are calculated without spin–orbit coupling, which would split Te 5p.", "The remaining notes are on the crystal's structure and ground state.", "Without spin–orbit coupling, a narrow gap in r²SCAN+rVV10 of a compound of Sb, Te, Hg or Tl can be too wide as well as too narrow."], "values": {"filled_shells": {"Ga 4s": {"electrons_per_atom": 1.2, "centre_eV": -6.94, "lower_mark_eV": -11.5, "upper_mark_eV": -4.0}, "Ga 4p": {"electrons_per_atom": 1.9, "centre_eV": -4.83, "lower_mark_eV": null, "upper_mark_eV": -1.4}, "As 4s": {"electrons_per_atom": 1.9, "centre_eV": -10.38, "lower_mark_eV": -12.9, "upper_mark_eV": -2.9}, "As 4p": {"electrons_per_atom": 2.9, "centre_eV": -3.83, "lower_mark_eV": -8.7, "upper_mark_eV": -1.6}, "Te 5s": {"electrons_per_atom": 1.8, "centre_eV": -10.61, "lower_mark_eV": -11.9, "upper_mark_eV": -7.4}, "Te 5p": {"electrons_per_atom": 4.7, "centre_eV": -2.06, "lower_mark_eV": -4.5, "upper_mark_eV": -0.7}}, "shares_within_0.3_eV_of_the_valence_band_top_percent": {"Te 5p": 82, "As 4s": 5, "Sr 4d": 4, "As 4p": 4, "Ga 4p": 2, "Te 5s": 1, "the rest": 2}, "shares_within_0.3_eV_of_the_conduction_band_bottom_percent": {"Te 5p": 36, "As 4p": 21, "Ga 4s": 17, "Te 5s": 7, "Sr 4d": 6, "Ga 4p": 4, "As 4s": 1, "the rest": 6}, "shares_of_the_highest_filled_state_percent": {"Te 5p": 82, "As 4s": 9, "Sr 4d": 3, "As 4p": 3, "Ga 4p": 2, "Te 5s": 1, "the rest": 2}, "shares_of_the_lowest_empty_state_percent": {"Te 5p": 37, "Ga 4s": 30, "Te 5s": 10, "As 4p": 6, "Ga 4p": 6, "Sr 4d": 5, "As 4s": 1, "the rest": 5}}, "structure": {"cell": {"a": 4.316, "b": 19.699, "c": 13.385}, "sites": [["Sr", "4a", 0, 0.1104, 0], ["Sr", "4a", 0, 0.1282, 0.377], ["Ga", "4a", 0, 0.4322, 0.2393], ["As", "4a", 0, 0.2173, 0.6601], ["Te", "4a", 0, 0.0496, 0.6264], ["Te", "4a", 0, 0.2782, 0.0186], ["Te", "4a", 0, 0.3075, 0.3136], ["Te", "4a", 0, 0.3521, 0.6857], ["Te", "4a", 0, 0.4984, 0.9033]], "relaxed_in": "r²SCAN+rVV10", "starting_structure": "a calculated one from the Alexandria database"}, "ground_state": {"method": "r²SCAN+rVV10", "program": "our DFT code", "energy_above_hull_meV_per_atom": 33, "magnetic_order": "none"}, "notes_on_the_results": {"notes": ["Part of Ga 4p lies far down, among the s bands, which pull its lower mark down to −11.0 eV, so that isn't given as a value."]}, "run_times": {"this_property": ["Our DFT code, r²SCAN+rVV10 single point with density of states, 2 runs (18 atoms, 147 k-points, 845-point k-mesh for the density of states): 3.3 to 3.6 min each on 16 vCPUs (AMD EPYC).", "Of these, the runs added for the analysis of the shells (methods run: r²SCAN+rVV10) used 58 vCPU-minutes.", "Of these, the runs added for the analysis of the band edges (methods run: r²SCAN+rVV10) used 53 vCPU-minutes.", "A calculation may also rest on runs that weren't added for it."]}}